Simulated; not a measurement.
{"formula": "MnFeB", "space_group": "Pnma", "property": "electric field gradients and quadrupole couplings", "method": {"name": "r²SCAN", "program": "dft", "known_error": "In our tests on 74 crystals, none a known magnet or with a U, 83 quadrupole couplings lay typically 10% from the measured ones, but small ones can be far off, and in four salts with nearly degenerate d orbitals Fe's Mössbauer splittings were mostly 1.6 to 3 times too large."}, "notes": ["The gradients are for atoms at rest. Vzz is the tensor's principal value of largest size. A coupling is the size of eQVzz/h, for the isotope's tabulated quadrupole moment Q (Stone, IAEA, INDC(NDS)-0833, 2021).", "The gradients are those of the magnetic state, whose order, uneven filling of the orbitals or slight distortion can give a site a gradient or an asymmetry that the structure's symmetry forbids. Where it makes a site's atoms differ, the largest is given. An NQR line leaves out the hyperfine field of that order, which would split it.", "The remaining notes are on the crystal's structure and ground state.", "r²SCAN puts the magnetic metals Cr, Fe and Co too low in energy beside many of their compounds, so one that has been made can seem unstable, most of all where that element is among its competing phases.", "r²SCAN can give a metal moments that are too large, or that the real one lacks, and can choose the wrong order."], "caution": "Some of these results are doubtful; see the notes after them.", "structure": {"cell": {"a": 5.67, "b": 2.96, "c": 6.812}, "sites": [["Mn", "4c", 0.026, 0.25, 0.1699], ["Fe", "4c", 0.1457, 0.25, 0.5577], ["B", "4c", 0.2677, 0.25, 0.8589]], "relaxed_in": "r²SCAN", "starting_structure": "a calculated one from the Open Quantum Materials Database"}, "values": {"sites": {"Mn": {"Vzz_1e21_V_per_m2": -0.75, "asymmetry": 0.7, "isotope": "55Mn", "quadrupole_coupling_size_MHz": 5.99, "highest_NQR_line_MHz": 1.67}, "Fe": {"Vzz_1e21_V_per_m2": 2.7, "asymmetry": 0.37}, "B": {"Vzz_1e21_V_per_m2": -0.41, "asymmetry": 0.9, "Vzz_axis": "at 48° to its shortest bond (to Fe)", "isotope": "11B", "quadrupole_coupling_size_MHz": 0.402, "highest_NQR_line_MHz": 0.227}}}, "ground_state": {"method": "r²SCAN", "program": "dft", "energy_above_hull_meV_per_atom": 43, "magnetic_order": "ferromagnetic"}, "notes_on_the_results": {"notes": ["By Löwdin's projections, B's p orbital along the axis of Vzz holds 1.01 electrons, and the two across it 0.95 each on average. These counts move charge from anions to cations, so they compare only between sites with like neighbours, and to about 0.03 electron. In our tests an imbalance of under 0.2 electron followed the gradient poorly.", "At Mn and Fe, a coarser mesh of k-points may change the gradient by up to a quarter, or by 0.04 × 10²¹ V/m² where it is small.", "Where the asymmetry is near 1, Vzz's sign and axis say little."]}, "run_times": {"this_property": ["r²SCAN single point with electric field gradients, 2 runs (12 atoms, spin-polarised): 36 s (720 k-points) and 74 s (1,666 k-points) on 16 vCPUs (AMD EPYC).", "r²SCAN single point (12 atoms, 720 k-points, spin-polarised): 45 s on 16 vCPUs (AMD EPYC).", "Together these used 41 vCPU-minutes."]}}